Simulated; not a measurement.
{"formula": "La5B4N9", "space_group": "Pbcm", "property": "refractive index and optical absorption", "method": {"name": "r²SCAN by independent particles, moved to HSE06's gap, without excitons, local fields, phonons or spin–orbit coupling", "program": "dft", "known_error": "In our tests on 54 crystals with direct gaps over 1.2 eV, it missed the refractive index measured below the gap by 3% on average, while Abbe numbers were about a quarter too high, and absorption near the edge was often only half the measured."}, "notes": ["r²SCAN misplaces the f levels of La, so the transitions from or to them are unreliable.", "The onsets share the error of HSE06's gap. In our tests on 150 semiconductors to which it gave 1 to 4 eV, HSE06 missed the measured gap by 0.3 eV on average, and was up to about 1 eV too narrow in ionic ones.", "The remaining notes are on the crystal's structure and ground state.", "The gap in r²SCAN is typically 20 to 30% too narrow, by our tests."], "values": {"refractive_index_at_long_wavelengths": 2.5, "electronic_permittivity": 6.23, "refractive_index_at_589_nm": 2.65, "refractive_index_at_589_nm_by_polarisation": {"along a": 2.67, "along b": 2.68, "along c": 2.6}, "birefringence_at_long_wavelengths": 0.045, "birefringence_at_589_nm": 0.082, "abbe_number": null, "onset_of_direct_absorption_at_1_per_μm_eV": 2.67, "onset_above_band_gap_eV": 0.47, "onset_of_direct_absorption_at_10_per_μm_eV": 3.36, "direct_absorption_at_589_nm_per_μm": 0, "efficiency_of_an_ideal_solar_cell_0.5_μm_thick_by_direct_absorption_percent": 9.0}, "structure": {"cell": {"a": 9.804, "b": 12.632, "c": 7.704}, "sites": [["La", "4c", 0.0101, 0.25, 0], ["La", "4d", 0.0053, 0.0049, 0.25], ["La", "4d", 0.3602, 0.8218, 0.25], ["La", "8e", 0.3456, 0.0853, 0.0035], ["B", "4d", 0.2441, 0.2588, 0.25], ["B", "4d", 0.4336, 0.5855, 0.25], ["B", "8e", 0.2263, 0.6288, 0.094], ["N", "4d", 0.1541, 0.3533, 0.25], ["N", "4d", 0.16, 0.6758, 0.25], ["N", "4d", 0.1785, 0.1533, 0.25], ["N", "4d", 0.3916, 0.2735, 0.25], ["N", "4d", 0.4669, 0.0022, 0.25], ["N", "8e", 0.1426, 0.5865, 0.5392], ["N", "8e", 0.3758, 0.6205, 0.0832]], "relaxed_in": "r²SCAN", "starting_structure": "a calculated one from the Materials Project"}, "ground_state": {"method": "r²SCAN", "program": "dft", "energy_above_hull_meV_per_atom": 3, "magnetic_order": "none"}, "notes_on_the_results": {"notes": ["Every transition is moved up by 0.65 eV, which makes the least direct gap 2.21 eV, as in HSE06. That is also its band gap.", "The transition across r²SCAN's least direct gap, at Γ, is forbidden or nearly so: its Kane energy 2|p|²/m is under 0.01 eV. The first transition at that point whose mean Kane energy is 1 eV or more lies 1.65 eV higher.", "Direct absorption that is under 1 per μm, but can still matter in a thick piece, begins at the least direct gap of 2.21 eV.", "Some polarisation reaches 1 per μm at 2.62 eV, and at 2.81 eV all of them do, a spread of 0.18 eV. By axis, it is first reached at 2.68 eV along a, 2.62 eV along b and 2.81 eV along c.", "Up to 9 eV, the mean ε₂, smoothed, has a peak of 6.7 at 7.3 eV.", "The mean index rises by 0.1528 from 656 to 486 nm, for an Abbe number of 10.8, which doesn't count, since the crystal absorbs at or near those wavelengths.", "Sunlight (AM1.5G) offers 10.6 mA/cm² above the band gap of 2.20 eV, of which a film 500 nm thick on a mirror, with no reflection at its front, absorbs 5.2. With only the radiative loss of a perfect absorber with that gap, a film's efficiency would be 9.0%."]}, "run_times": {"this_property": ["HSE06 single point with band energies (72 atoms, 8 k-points, bands at 4 k-points): 75 s on 32 vCPUs (AMD EPYC).", "r²SCAN single point with independent-particle optics, 2 runs (72 atoms, 24 k-points): 78 s (1 k-point for the optics, 340 empty bands) and 30 min (447 empty bands) on 16 vCPUs (AMD EPYC).", "Together these used 8.9 vCPU-hours."]}}